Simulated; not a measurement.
{"film": "amorphous In–Zn oxide (In:Zn = 1:3)", "defect": "an added water molecule", "series": "Water molecules in amorphous In–Zn oxide (In:Zn = 1:3), from site to site", "method": "Plane-wave PAW DFT in our DFT code, at the one k-point (¼, ¼, ¼) and at the film's own fixed lattice. r²SCAN found the structures, with the middle of a smooth cutoff at 330 eV in the searches and then at 540 eV. HSE06, DD-PBE0 and HISS are single points at those structures, at 510 eV. DD-PBE0 has 1/ε∞ = 0.252 of exact exchange, by the film's calculated ε∞, and HISS is a double range-separated hybrid. An even number of electrons was relaxed without spin, and then tested for a lower magnetic state in r²SCAN, but not in the hybrids. \"HSE06, relaxed\" is no single point, but has each structure converged again in HSE06. At each charge DFT relaxed starting structures about the site. Where a first round of those gave a form of the wanted sort, with an even number of electrons, a learned potential proposed more. The lowest form of that sort was taken, which needn't be the lowest in the cell. Where hops were searched, it then settled, step by step, into any lower minimum that it reaches with its charge kept, either over less than 0.2 eV or, if that minimum is no hop away, by a way no higher than its lowest hop. The film wasn't annealed about it. Only the neutral molecule was searched, whole or split into two hydroxyls. For those, each H in turn was also tried on every O within 6 Å of the chosen one, so they needn't be neighbours. The first starts lay within about 3.5 Å of the chosen O, and were followed wherever they relaxed to. No dispersion correction was added, which would lower a molecule's energy in the film. Its turning and rattling are treated as harmonic vibrations, which is crude in a wide void. A formation energy counts from the free molecule at rest. The edges are from a 2×2×2 mesh through Γ. Electrons that spread over more than a quarter of the atoms are the band's, and give no value. Atoms' charges and spins, lengths and harmonic wavenumbers are r²SCAN's, the last with all but the defect's own atoms held. A free energy adds the ideal gases, those atoms' modes and an O₂'s spin states, less the chosen O's three modes for each O of the film that those atoms include or replace, and no other change in the film's vibrations or edges. To see whether the glass itself had relaxed, each of r²SCAN's forms was undone and relaxed, which can miss a gain. A form one hop away wasn't, and may include one. It's the end of a hop that was recorded, and others may end lower. In, Ga and Zn count as bonded to O, F or N within 2.65, 2.35 and 2.5 Å, and to Cl within 0.35 more. Two anions are bonded within 2.1 Å, or 2.3 with Cl. A metal's count of O leaves out an added O₂. Its bond to O is broken or made if it passes that length by 0.15 Å on both sides. Coordinates are in Å from the middle of the defect's anions, or from the O that has most of a lone hole, as are a form's distances to the chosen site and to other forms. The film's change leaves out any atom that is added or taken out, with its bonds.", "film's_making": "The film is modelled by 7 cubic, periodic and stoichiometric cells of 153 atoms, with no surface and no hydrogen of their own. A learned potential cooled each from a melt, at 30 K/ps from 1,900 to 700 K, at no pressure. Most compositions were cooled more slowly, but those like this one then tend to crystallise. 3 more of this film's cells were dropped for beginning to crystallise. r²SCAN relaxed the cells to zero pressure, though a cube keeps a shear stress of about 1 GPa, and aged them: it put a vacancy (neutral, and +2) or a proton at each O, or a hydride beside each metal atom, relaxed, undid that and relaxed again, and kept any form that was over 0.04 eV lower with no O–O or metal–metal bond. A wider search can still find lower ones. A sputtered or ALD film isn't made so, and its structure may differ.", "known_errors": "At 30 sites of ten such defects in three compositions, r²SCAN's search was repeated with up to twice the starts and other random shakes. Of their 55 forms, 51 kept their energy within 0.05 eV. The other four differed by 0.3 to 0.5 eV (20 to 35% of r²SCAN's mean gap), two each way, so a search can miss a lower form. In cells four times as large, relaxed again in r²SCAN at the lower cutoff and with no new search, 55 formation energies moved by 0.13 eV, and 39 levels by 0.12 (root mean squares; both about 9% of that gap). Those of charged added O, of two holes and of two trapped electrons moved by up to 0.5. At the same structures, 16 r²SCAN levels differed in VASP by 0.04 eV, and 47 formation energies by 0.08 (root mean squares; 3 and 6% of that gap).", "lab_check": "No energy or level of this defect in an amorphous film was compared with a measurement, so those and their trends with composition are unchecked. In crystals, the enthalpies of making Zn(OH)₂, GaOOH and In(OH)₃ from their metals' oxides and water vapour were compared with measured ones, at 298 K and with r²SCAN's harmonic modes. HSE06's were 20% off (0.14 eV for each H₂O; a root mean square), within our bar of 0.2 eV, DD-PBE0's 19%, HISS's 18% and r²SCAN's 6%. HSE06's changes between metals were off by 97% of the measured changes (0.2 eV), which misses our bar of 50%, mostly as it binds GaOOH's water too weakly. The other hybrids' were about as far off, and r²SCAN's by 25%.", "cell": {"atoms": "In18 Zn54 O81", "side_Å": 12.4, "film's_density_g/cm³": 6.03}, "site": "cell 5, site 95, an O that was chosen beside its cell's widest void", "cell's_gap_eV": {"r²SCAN": 1.01, "HSE06": 2.14, "DD-PBE0": 2.84, "HISS": 3.02, "HSE06, relaxed": 2.17}, "charges": [{"charge": "0", "starting_structures": "169", "it_is": "two hydroxyls", "its_anions": [{"atom": "O", "its_metals_(and_how_many_O_each_has)": "Zn at 2.00 Å (4 O), Zn at 2.02 Å (4 O), Zn at 2.04 Å (4 O)", "Bader_charge_e": -1.24}, {"atom": "O", "its_metals_(and_how_many_O_each_has)": "In at 2.16 Å (5 O), Zn at 2.21 Å (5 O), Zn at 2.26 Å (5 O)", "Bader_charge_e": -1.29}], "hydrogen": [{"nearest_O_Å": 0.988, "next_O_Å": 1.7, "between_those_O_Å": 2.67, "nearest_O's_metals": "In at 2.16 Å (5 O), Zn at 2.21 Å (5 O), Zn at 2.26 Å (5 O)", "other_H_Å": 3.73, "Bader_charge_e": 0.61}, {"nearest_O_Å": 0.968, "next_O_Å": 2.28, "between_those_O_Å": 2.72, "nearest_O's_metals": "Zn at 2.00 Å (4 O), Zn at 2.02 Å (4 O), Zn at 2.04 Å (4 O)", "other_H_Å": 3.73, "Bader_charge_e": 0.57}], "from_the_chosen_site_Å": 3.26, "film's_change": {"furthest_move": "Zn by 0.77 Å", "move_over_0.5_Å": "2 Zn and 1 O", "bonds_broken": "2 Zn–O", "bonds_made": "1 Zn–O"}, "atoms_within_3.5_Å_xyz": "Zn -0.02 0.90 1.13; O 1.62 0.98 -0.18; H -0.40 1.51 -1.12; O -0.98 1.77 -0.39; O 0.98 -1.77 0.39; H 1.17 -1.84 -0.58; O -1.13 -0.40 2.02; Zn -1.04 -2.25 1.15; In 2.56 -0.46 1.07; Zn 1.95 0.29 -2.01; O 1.78 -1.66 -2.16; Zn -2.93 1.33 -0.71; O -3.25 -0.57 -0.03; O 1.06 2.31 2.11; O -1.36 -2.99 -0.72; In -2.60 -1.53 -1.74", "its_own_atoms'_wavenumbers_cm⁻¹": [3703, 3250, 1082, 909, 804, 784, 427, 415, 380, 356, 307, 219], "formation_energy_eV": {"r²SCAN": -1.19, "HSE06": -0.76, "DD-PBE0": -0.79, "HISS": -0.98, "HSE06, relaxed": -0.78}, "to_add_for_a_free_energy_eV": {"against": "0.01 bar of H₂O", "100 °C": 0.86}, "lowest_form_of_the_other_sort": {"it_is": "a whole molecule", "its_anions": [{"atom": "O", "its_metals_(and_how_many_O_each_has)": "Zn at 1.98 Å (4 O), Zn at 2.47 Å (5 O)", "Bader_charge_e": -1.31}], "hydrogen": [{"nearest_O_Å": 1.037, "next_O_Å": 1.44, "between_those_O_Å": 2.45, "nearest_O's_metals": "Zn at 1.98 Å (4 O), Zn at 2.47 Å (5 O)", "other_H_Å": 1.652, "Bader_charge_e": 0.63}, {"nearest_O_Å": 1.057, "next_O_Å": 1.37, "between_those_O_Å": 2.42, "nearest_O's_metals": "Zn at 1.98 Å (4 O), Zn at 2.47 Å (5 O)", "other_H_Å": 1.652, "Bader_charge_e": 0.64}], "from_the_chosen_site_Å": 2.19, "film's_change": {"furthest_move": "Zn by 0.47 Å", "bonds_broken": "1 Zn–O"}, "atoms_within_3.5_Å_xyz": "O 0.00 0.00 0.00; H -1.00 0.23 -0.14; H 0.49 0.50 -0.79; Zn -0.46 -1.91 -0.20; O 0.96 1.17 -1.89; O -2.44 0.19 -0.17; Zn 1.04 -0.67 2.15; O 1.12 -2.28 1.00; O -0.67 -0.06 2.75; Zn -2.23 0.64 1.77; O 2.63 0.59 1.47; Zn -0.54 0.93 -3.05; Zn 2.35 -0.01 -2.47; O -0.38 -2.76 -2.00; Zn 2.82 -2.04 0.09", "its_own_atoms'_wavenumbers_cm⁻¹": [2397, 2025, 1613, 1200, 1102, 1012, 449, 303, 263], "formation_energy_eV": {"r²SCAN": -0.66, "HSE06": -0.45, "DD-PBE0": -0.47, "HISS": -0.7, "HSE06, relaxed": -0.45}, "to_add_for_a_free_energy_eV": {"against": "0.01 bar of H₂O", "100 °C": 0.81}}}], "two_hydroxyls_over_the_whole_molecule_eV": {"r²SCAN": -0.52, "HSE06": -0.31, "DD-PBE0": -0.33, "HISS": -0.27, "HSE06, relaxed": -0.33}, "note_on_the_runs": "A run of rough relaxations has up to four, with the time of all and the steps of the longest.", "run_times": ["rough r²SCAN relaxations of a search, in our DFT code, 46 runs (153 to 156 atoms): 134 to 2,663 s each on 4 vCPUs (AMD EPYC, Intel Xeon).", "relaxations with a learned potential, and not DFT (156 atoms): 5 s on one shared H100.", "r²SCAN relaxation and single point, in our DFT code, 4 runs (153 to 156 atoms): 183 to 266 s each on 8 vCPUs (AMD EPYC, Intel Xeon).", "single points in HSE06, DD-PBE0, HISS, with the search for lower states, in our DFT code, 2 runs (156 atoms): 2,047 to 2,094 s each on 16 vCPUs (Intel Xeon).", "HSE06 relaxation and single point, in our DFT code, 2 runs (156 atoms): 524 to 564 s each on 16 vCPUs (AMD EPYC).", "r²SCAN force constants by finite differences, in our DFT code, 3 runs (153 to 156 atoms): 191 to 668 s each on 8 vCPUs (AMD EPYC, Intel Xeon).", "the molecule H₂O in each method, with its modes, in our DFT code (3 atoms): 567 s on 8 vCPUs (Intel Xeon).", "rough r²SCAN relaxations of a search, in our DFT code (153 atoms): 53 s on 8 vCPUs (AMD EPYC).", "single points in HSE06, DD-PBE0, HISS, with the search for lower states, in our DFT code (153 atoms): 40 s on one H200.", "HSE06 relaxation and single point, in our DFT code (153 atoms): 17 s on one H200.", "single points in r²SCAN, HSE06, DD-PBE0, HISS, with the search for lower states, in our DFT code (153 atoms): 93 s on one H200.", "single points in HSE06, with the search for lower states, in our DFT code (153 atoms): 32 s on one H200."]}